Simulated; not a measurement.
{"formula": "SrMoO4", "space_group": "I4_1/a", "property": "a calculation that gave no result", "of": "the paramagnet's gap, local moments and mass enhancement, from its d electrons' repulsion", "method": {"name": "DFT+DMFT, starting from the crystal as relaxed in r²SCAN", "program": "Quantum ESPRESSO 7.5", "settings": {"double_counting": "following", "bands": "pbesol", "kelvin": 600, "anion_u": true}, "in_general": "Dynamical mean-field theory solves open d shells' density–density repulsion by quantum Monte Carlo, without magnetic order, spin–orbit coupling or correlations between atoms. It starts from DFT, with a fixed U lowering anions' p levels. U is from linear response (±0.5 eV), and J 70% of the atom's. Gaps are mostly within 1 eV of measurement (Fe₂O₃'s is nearly doubled), γ within about threefold. Some Mott insulators stay metallic. This calculation starts from PBEsol's bands. In our tests its gaps on r²SCAN's and PBEsol's bands differed by up to about 0.8 eV, either way. On r²SCAN's its γ was lower in 9 of 10 metals, typically by 15%, and so further below measurement in 8. On r²SCAN's bands over a third of the high-spin oxides of Mn, Fe and Co didn't settle, and so got no values. On PBEsol's, the fluoride MnF₂'s gap is 2 to 4 eV too narrow. Quantum ESPRESSO gives the bands and U. TRIQS gives the orbitals and lattice sums, and w2dynamics the Monte Carlo, which TRIQS repeats. Our own scripts run the loop, fit the self-energy, and derive gaps, masses and γ."}, "notes": ["Its times may leave out other runs that it had begun."], "structure": {"origin_choice": 2, "cell": {"a": 5.411, "c": 11.987}, "sites": [["Sr", "4a", 0, 0.25, 0.125], ["Mo", "4b", 0, 0.25, 0.625], ["O", "16f", 0.138, 0.0137, 0.7065]], "relaxed_in": "r²SCAN", "starting_structure": "a measured one from the Crystallography Open Database"}, "notes_on_the_results": {"notes": ["In PBEsol without spin, the d shell of Mo has under 0.25 states in the nearest 1.5 eV of the filled bands or of the empty ones. That is this method's cut-off, so it finds no open shell to correlate."]}, "run_times": {"this_calculation": ["Quantum ESPRESSO, PBEsol ground state with its orbital projections (12 atoms): 17 s on 16 vCPUs (AMD EPYC)."]}}